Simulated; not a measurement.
{"material": "amorphous Hf₆₃Lu₁₉Zr₁₀Ta₈ oxide", "family": "amorphous high-κ oxides", "design": {"base": "Hf", "second": "Lu", "second_percent": 19, "third": "Ta", "third_percent": 8, "fourth": "Zr", "fourth_percent": 10, "nitrogen": 0}, "nominal_atomic_percent": {"Hf": 21.39, "Lu": 6.45, "O": 66.04, "Ta": 2.72, "Zr": 3.4}, "method": "One cell of this glass, which learned potentials quenched from the melt and DFT then relaxed. One cell's values scatter about the glass's. Springs kept the hot anions from pairing. So fast a quench leaves more disorder than a real glass has, and the composition may really crystallise or unmix. VASP then calculated the cells in r²SCAN+rVV10 at one k-point, without spin. A cell counts as relaxed if no force is over 0.15 eV/Å. A learned potential proposes how the ions follow a strain or a field, and directions in which it slides are pinned. That can leave one cell's modulus a fifth too high. The moduli are Voigt's averages, an upper bound. Neighbours are counted within 1.32 times the cation's usual distance to its three nearest anions, and their means are over the cations. The mean bond length averages each kind of bond's median. The formation energy is from the elements' crystals and molecules, whose runs had their own cutoff and k-meshes, with no correction. The electrons' responses are plain r²SCAN's. The spectrum is of independent electrons on a finer mesh, with the empty bands raised by HSE06's shift. Tauc's line is fitted where α is 30,000 to 200,000 per cm, and no gap is given where it ends well below the cells' lowest transitions. The index is at 633 nm, from ε∞ in a finite field, with that spectrum's dispersion.", "check_against_measurements": {"summary": "Against measurements on dense films and bulk glasses of oxides and oxynitrides, this method's mean error, and its root-mean-square error in a change, were: density 1% low and 5% (45 cases); Young's modulus 18% low and 21% (29 cases); index 1% high and 3% (34 cases); dielectric constant κ 3% low and 37% (76 cases); Tauc gap 13% low and 23% (31 cases, and 1 with no value). Over amorphous materials of all sorts, they were 1% high and 2% for 50 bond lengths, and 1% high and 13% for 53 coordination numbers. No formation energy or thermal conductivity was compared.", "properties": {"density": {"bar": "met", "least_change_taken_as_resolved": "12%"}, "Young's modulus": {"bar": "missed, with an error in a change of 21% (23% among films), against a bar of 11% and 64% for predicting no change", "least_change_taken_as_resolved": "26%"}, "refractive index": {"bar": "missed, with an error in a change of 4.1% among films, against a bar of 3.5% and 19% for predicting no change", "least_change_taken_as_resolved": "7%"}, "dielectric constant κ": {"bar": "missed, with an error in a change of 37% (45% among films), against a bar of 15% and 90% for predicting no change", "least_change_taken_as_resolved": "57%"}, "Tauc gap": {"bar": "missed, with an error in a change of 23%, against a bar of 9% and 39% for predicting no change", "least_change_taken_as_resolved": "26%"}, "mean bond length": {"bar": "missed, with an error in a change of 2.7% among films, against a bar of 2% and 22% for predicting no change", "least_change_taken_as_resolved": "4%"}, "mean coordination number": {"bar": "missed, with an error in a change of 13% (15% among films), against a bar of 10% and 69% for predicting no change", "least_change_taken_as_resolved": "17%"}}}, "atoms_in_the_cell": {"Hf": 22, "Lu": 6, "O": 66, "Ta": 2, "Zr": 4}, "density_g_per_cm3": 9.165, "youngs_modulus_gpa": 149.134, "mean_coordination": 6.559, "mean_bond_length_angstrom": 2.141, "formation_energy_ev_per_atom": -3.691, "static_dielectric_constant": 19.82, "refractive_index": 2.118, "tauc_gap_ev": 5.015, "bulk_modulus_gpa": 145.021, "shear_modulus_gpa": 56.124, "electronic_dielectric_constant": 4.351, "hse06_gap_between_levels_at_gamma_ev": 4.929, "failures": [], "structure_from_the_learned_potential": {"cubic_cell_side_angstrom": 10.733, "positions_angstrom": {"Hf": [[1.902, 9.3, 2.177], [4.225, 5.684, 6.046], [5.814, 0.188, 4.128], [0.821, 6.93, 4.844], [8.712, 3.48, 1.14], [9.66, 1.679, 7.688], [10.359, 8.699, 0.004], [7.032, 0.522, 0.764], [7.397, 7.457, 0.246], [9.551, 8.961, 7.509], [3.526, 9.106, 5.689], [1.406, 1.565, 4.639], [4.225, 1.883, 6.301], [2.859, 4.85, 2.942], [6.187, 4.13, 4.249], [0.152, 5.862, 1.343], [4.173, 2.124, 9.627], [5.743, 4.888, 1.229], [1.287, 4.25, 6.641], [1.15, 3.195, 10.258], [1.748, 7.533, 8.286], [9.718, 5.676, 8.951]], "Lu": [[4.681, 7.65, 2.62], [3.795, 5.493, 9.543], [8.585, 5.835, 5.694], [4.628, 9.008, 10.005], [6.641, 0.341, 7.934], [3.56, 1.731, 2.297]], "O": [[3.116, 7.454, 9.692], [1.281, 6.144, 3.039], [4.703, 7.621, 6.522], [7.387, 2.27, 10.562], [2.397, 5.311, 5.125], [8.423, 1.597, 2.185], [6.058, 9.097, 8.347], [7.991, 8.123, 6.437], [2.487, 8.434, 3.923], [2.275, 0.045, 5.965], [10.567, 2.173, 0.862], [8.757, 7.94, 9.325], [9.746, 4.605, 2.364], [8.692, 10.644, 8.473], [10.551, 2.509, 5.975], [3.299, 1.157, 8.089], [8.55, 3.207, 8.343], [10.458, 8.757, 5.552], [7.761, 10.432, 4.11], [8.953, 10.272, 0.764], [10.419, 9.503, 2.862], [3.894, 1.188, 4.367], [0.552, 9.24, 8.852], [7.109, 4.031, 2.392], [2.796, 3.598, 9.135], [2.601, 5.682, 7.626], [5.805, 6.97, 9.775], [6.514, 9.19, 0.576], [6.453, 2.108, 4.492], [5.619, 2.393, 7.954], [9.256, 7.258, 1.043], [2.342, 2.636, 6.171], [5.165, 3.865, 10.272], [4.713, 3.726, 5.641], [10.458, 6.996, 7.503], [4.601, 3.635, 2.517], [9.439, 6.95, 4.061], [0.721, 1.498, 8.879], [0.308, 4.214, 8.376], [10.301, 1.233, 3.778], [0.739, 10.331, 0.656], [0.43, 6.74, 9.898], [5.241, 0.063, 6.222], [5.429, 0.487, 10.001], [3.679, 9.12, 1.329], [10.1, 4.46, 10.593], [8.135, 1.224, 6.393], [2.949, 9.351, 8.035], [7.91, 5.688, 7.911], [2.083, 3.037, 3.439], [8.154, 3.92, 4.876], [5.285, 5.31, 7.897], [6.458, 6.722, 1.878], [10.679, 5.269, 5.62], [5.58, 0.704, 2.161], [1.003, 7.841, 1.21], [1.753, 4.526, 0.975], [2.055, 7.793, 6.259], [3.974, 5.907, 1.333], [4.991, 9.082, 4.191], [6.419, 5.778, 5.516], [7.536, 5.03, 10.627], [10.714, 10.731, 6.932], [1.748, 0.504, 2.842], [2.783, 1.871, 0.301], [4.481, 5.851, 3.907]], "Ta": [[1.643, 0.052, 7.882], [10.24, 0.586, 1.865]], "Zr": [[6.41, 7.281, 7.645], [9.101, 8.88, 4.182], [6.818, 4.004, 8.837], [8.562, 1.982, 4.625]]}}, "structure_relaxed_by_dft": {"cubic_cell_side_angstrom": 10.699, "positions_angstrom": {"Hf": [[1.883, 9.268, 2.162], [4.181, 5.694, 6.035], [5.798, 0.175, 4.116], [0.835, 6.911, 4.81], [8.704, 3.45, 1.144], [9.642, 1.704, 7.694], [10.314, 8.669, 10.683], [7.018, 0.51, 0.751], [7.374, 7.431, 0.227], [9.51, 8.942, 7.499], [3.523, 9.089, 5.659], [1.402, 1.544, 4.617], [4.242, 1.891, 6.253], [2.839, 4.829, 2.921], [6.142, 4.126, 4.247], [0.144, 5.854, 1.327], [4.159, 2.114, 9.572], [5.754, 4.853, 1.224], [1.28, 4.213, 6.594], [1.154, 3.181, 10.226], [1.715, 7.477, 8.253], [9.679, 5.574, 8.897]], "Lu": [[4.684, 7.624, 2.576], [3.769, 5.482, 9.566], [8.555, 5.841, 5.663], [4.586, 8.975, 9.954], [6.619, 0.35, 7.928], [3.555, 1.713, 2.275]], "O": [[3.054, 7.437, 9.687], [1.285, 6.132, 3.008], [4.683, 7.622, 6.511], [7.401, 2.258, 10.489], [2.371, 5.283, 5.093], [8.392, 1.578, 2.176], [6.069, 9.063, 8.326], [7.971, 8.12, 6.372], [2.479, 8.394, 3.9], [2.225, 0.009, 5.929], [10.541, 2.16, 0.857], [8.701, 7.958, 9.3], [9.74, 4.562, 2.369], [8.672, 10.64, 8.487], [10.534, 2.523, 5.977], [3.308, 1.138, 8.031], [8.606, 3.312, 8.344], [10.461, 8.722, 5.562], [7.754, 10.448, 4.126], [8.917, 10.221, 0.768], [10.389, 9.478, 2.875], [3.851, 1.134, 4.349], [0.541, 9.203, 8.805], [7.089, 3.97, 2.393], [2.808, 3.573, 9.092], [2.578, 5.65, 7.603], [5.754, 6.942, 9.753], [6.466, 9.149, 0.619], [6.372, 2.102, 4.557], [5.622, 2.404, 7.911], [9.22, 7.225, 1.036], [2.349, 2.598, 6.14], [5.168, 3.823, 10.248], [4.657, 3.749, 5.621], [10.387, 6.969, 7.494], [4.59, 3.626, 2.529], [9.441, 6.942, 4.016], [0.736, 1.493, 8.861], [0.364, 4.178, 8.367], [10.255, 1.237, 3.784], [0.729, 10.287, 0.638], [0.394, 6.69, 9.863], [5.211, 0.035, 6.2], [5.424, 0.483, 9.96], [3.665, 9.13, 1.317], [10.078, 4.431, 10.57], [8.101, 1.275, 6.421], [2.946, 9.317, 8.022], [7.875, 5.697, 7.874], [2.079, 3.023, 3.424], [8.106, 3.918, 4.86], [5.263, 5.297, 7.874], [6.473, 6.673, 1.88], [10.634, 5.267, 5.625], [5.579, 0.724, 2.157], [0.992, 7.816, 1.192], [1.778, 4.519, 0.957], [2.07, 7.749, 6.237], [3.982, 5.877, 1.296], [4.996, 9.038, 4.168], [6.374, 5.785, 5.513], [7.524, 5.029, 10.586], [10.648, 0.018, 6.913], [1.708, 0.514, 2.802], [2.778, 1.841, 0.281], [4.457, 5.85, 3.891]], "Ta": [[1.638, 0.046, 7.845], [10.207, 0.576, 1.874]], "Zr": [[6.386, 7.253, 7.601], [9.076, 8.863, 4.218], [6.795, 3.997, 8.8], [8.517, 1.977, 4.628]]}}, "run_times": ["melt and quench on the learned potential PET-MAD-S 1.6 (with VASP's single points, to correct its pressure), 6 runs (97 to 103 atoms): 6,961 to 12,573 s each on 4 vCPUs (AMD EPYC).", "r²SCAN+rVV10 relaxation in VASP, 6 runs (97 to 103 atoms): 1,513 to 3,397 s each on 16 vCPUs (AMD EPYC, Intel Xeon).", "r²SCAN response to a field in VASP, 4 runs (97 to 103 atoms): 2,583 to 4,233 s each on 16 vCPUs (AMD EPYC).", "r²SCAN+rVV10 force constants in VASP, 4 runs (97 to 103 atoms): 841 to 1,704 s each on 16 vCPUs (AMD EPYC).", "r²SCAN+rVV10 elastic constants in VASP, 6 runs (97 to 103 atoms): 1,277 to 2,294 s each on 16 vCPUs (AMD EPYC, Intel Xeon).", "HSE06 levels in VASP, 4 runs (97 to 103 atoms): 451 to 642 s each on 16 vCPUs (AMD EPYC, Intel Xeon).", "r²SCAN optical spectrum in VASP, 4 runs (97 to 103 atoms): 885 to 1,385 s each on 16 vCPUs (AMD EPYC, Intel Xeon)."]}